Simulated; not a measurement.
{"material": "amorphous SiO₂/largely crystalline HfO₂ with an oxide layer of Th, at 10.9×10¹⁴ cations/cm²", "family": "thinner and thicker dipole layers between amorphous silica and largely crystalline hafnia", "design": {"dopant": "Th", "codopant": null, "share": 50, "cations": 12}, "added_cations_1e14_per_cm2": {"Th": 10.88}, "method": "Learned potentials made this structure. NEP89 quenched the two films, and PET-MAD relaxed them, and then, with every mass set to 25 u, melted the middle of the stack at 5000 K, held it at 3200 K for 4.5 ps, cooled it to 1400 K in 9 ps and then to 100 K, and relaxed it. r²SCAN at 500 eV (PAW, Γ point, dipole correction) then relaxed it for up to 12 steps, towards 0.12 eV/Å. Atoms tagged 0 stayed where the potentials put them, and those tagged 2 moved as one body. The undoped stacks' and crystalline oxides' values were calculated beforehand in the DFT code, with the same PAW files. A threshold shift is the vacuum step of a blank, which is the same stack with a layer of HfO₂, less this stack's. The blank's layer has as many cations as this one. What HSE06 adds to the blank is taken from a blank with eight. No cell was tested for whether bonds still join the silica to the hafnia.", "check_against_measurements": "At this dose the method failed its check. With La, Al and Y, mean shifts from the blank were 0.37 V off, where predicting no shift gives 0.29, though the three came out in the measured order. From the stack with no layer, which wasn't the check's zero, they were 0.20 V off. The measured values were interpolated or scaled from other doses, and the other elements and quantities are unchecked at this one. No measured shift was compared for Th.", "limits": "There is no silicon channel, gate metal or fixed charge, and the layer was put at the interface by hand. The potentials have no explicit long-range electrostatics. PET-MAD's energies favour large dipoles more than r²SCAN's do, so it probably exaggerates differences between layers. The slab's free faces can set its gap. The melt's height is fixed by an assumed volume for each oxide, which the added thickness mostly repeats.", "note": "This is one small glass. Its step scatters from glass to glass by 0.6 to 1.2 V, depending on the layer, so only the mean of many is a prediction. A state's shares are as the DFT code divides it among the atoms, and another division would give other shares.", "zero_of_the_shifts": "The blank only adds HfO₂ to HfO₂, which should shift nothing, yet its vacuum step lies 0.41 ± 0.05 V from that of the stack with no layer, for an unknown cause. So the zero of these shifts is unsure by about that much, and those from the blank were mostly more negative than the measured ones.", "threshold_shift_of_all_cells_V": {"mean": -0.515, "standard_error": 0.069, "cells": 127, "mean_from_the_stack_with_no_layer": -0.105}, "r2SCAN": {"vacuum_step_hafnia_less_silica_eV": -1.091, "slab_gap_eV": 3.488, "highest_filled_state_shares": {"O": 0.94, "Si": 0.0, "Hf": 0.02, "Th": 0.04}, "lowest_empty_state_shares": {"O": 0.42, "Si": 0.01, "Hf": 0.55, "Th": 0.02}, "threshold_shift_V": -0.664, "largest_force_left_eV_per_angstrom": 0.098, "dopants": {"Th": {"effective_coordination_number": 6.08, "oxygen_bond_angstrom": 2.359, "share_of_its_oxygens_on_Si": 0.27, "share_of_its_oxygens_on_Hf": 0.59}}, "Si_O_Si_bridges": 42, "oxygens_on_one_Si": 13, "O_O_bonds": 0}, "structure_from_the_learned_potentials": {"cell_angstrom": [10.5, 10.5, 31.0], "elements": "O Si O Si O O O O O O Si O Si O O O O Si O Si O O O Si O O Si O O O O Si Si Si O O Si O Si O O O O O O O Si Si Si O Si O Si Si O Si O O O O Si O Si Si O O O O O O Si O O Hf O O Hf Hf Hf Hf O Hf O O Hf O Hf Hf Hf Hf O Hf O O O Hf O O Hf Hf O O O O O O O O O O O Hf Hf O O O O O Hf O Hf Hf O Hf Hf O O O Hf O O O O O O O Hf O O O O O O O Th O O Th O O O O O Th Th O O O O O O Th Th Th O Th O O O O Th Th O O Th Th O O O O", "tags": "011100111010010010100100011001100000111000110001110100000111101111111011211212222112122221111221122112222122121211212221211211122221121111121211111111111111111111111111111111111111", "positions_angstrom": [[3.092, 1.121, 7.485], [2.775, 7.013, 14.238], [5.26, 5.843, 9.819], [5.587, 8.876, 10.541], [2.183, 6.984, 5.694], [3.866, 6.94, 7.735], [1.853, 2.007, 9.712], [3.467, 6.289, 15.516], [2.526, 0.165, 11.516], [9.058, 6.115, 8.403], [2.52, 9.404, 10.414], [5.565, 9.463, 7.327], [1.804, 0.98, 8.451], [0.006, 6.067, 10.455], [3.583, 2.873, 5.671], [0.832, 9.074, 6.333], [9.158, 1.56, 10.156], [8.568, 6.41, 6.893], [1.925, 9.99, 9.057], [7.041, 9.083, 7.888], [3.903, 4.361, 7.968], [1.447, 0.419, 15.098], [1.005, 6.893, 8.006], [4.42, 4.039, 6.454], [9.868, 6.897, 6.004], [5.98, 10.238, 11.304], [5.832, 1.423, 11.23], [9.535, 0.22, 5.324], [8.294, 2.97, 7.954], [7.444, 1.563, 12.173], [4.039, 8.869, 10.155], [8.001, 0.454, 5.857], [0.483, 0.132, 6.059], [3.167, 1.306, 5.88], [6.786, 10.088, 5.119], [8.024, 4.979, 6.27], [2.601, 4.044, 13.368], [7.804, 6.365, 10.71], [1.564, 3.565, 17.796], [7.524, 7.674, 7.135], [7.779, 2.079, 5.679], [0.487, 0.898, 7.506], [6.77, 8.763, 9.433], [8.877, 9.374, 14.949], [7.997, 10.326, 7.386], [5.934, 3.531, 6.661], [3.774, 6.914, 6.09], [8.156, 2.688, 9.551], [2.856, 1.774, 11.0], [3.534, 8.392, 13.867], [7.532, 3.424, 6.602], [5.884, 7.653, 11.613], [3.947, 5.738, 8.841], [5.308, 9.598, 5.73], [4.627, 8.132, 5.379], [0.841, 7.464, 6.482], [4.285, 0.281, 5.312], [6.643, 2.266, 9.985], [4.356, 1.665, 10.427], [9.979, 1.784, 12.786], [8.991, 1.106, 11.718], [4.343, 5.45, 5.626], [1.284, 6.756, 9.635], [6.238, 6.05, 11.146], [8.725, 4.074, 10.206], [2.498, 5.726, 13.112], [2.588, 2.969, 12.095], [2.601, 5.812, 9.751], [9.065, 9.998, 11.82], [1.712, 0.873, 5.248], [9.003, 5.63, 9.92], [0.208, 2.85, 17.249], [3.781, 3.112, 23.874], [9.939, 6.166, 17.954], [1.244, 10.465, 18.066], [8.982, 8.359, 25.829], [4.679, 8.043, 17.634], [10.279, 3.108, 25.457], [2.367, 8.36, 24.356], [5.031, 3.108, 25.458], [6.502, 10.108, 24.066], [6.393, 8.422, 20.531], [4.921, 4.858, 21.356], [9.031, 6.607, 23.871], [9.292, 9.928, 21.755], [8.982, 1.361, 25.828], [10.278, 6.607, 25.456], [10.28, 10.107, 25.458], [7.616, 1.358, 24.353], [4.284, 4.574, 16.244], [2.58, 8.474, 22.106], [3.856, 3.128, 21.807], [10.313, 4.928, 22.142], [9.031, 10.107, 23.871], [3.733, 8.361, 25.832], [8.912, 3.356, 21.787], [5.335, 6.1, 17.343], [3.732, 4.865, 25.833], [2.366, 4.861, 24.357], [3.811, 6.613, 21.592], [10.278, 8.088, 18.113], [0.923, 4.858, 25.879], [3.732, 1.361, 25.831], [8.982, 4.86, 25.829], [1.254, 6.61, 24.068], [9.972, 5.922, 19.955], [9.032, 3.108, 23.87], [6.175, 8.357, 25.877], [10.254, 8.19, 21.422], [6.504, 3.108, 24.068], [5.02, 1.698, 15.771], [5.03, 10.107, 25.458], [3.91, 10.049, 21.773], [8.105, 1.42, 22.151], [6.174, 1.358, 25.879], [5.032, 8.182, 21.989], [1.253, 3.108, 24.069], [1.253, 10.11, 24.069], [7.617, 4.858, 24.353], [2.712, 3.282, 16.713], [2.366, 1.36, 24.357], [9.014, 6.588, 21.692], [7.615, 3.181, 20.156], [7.616, 8.359, 24.354], [6.802, 1.319, 20.284], [0.386, 0.124, 20.782], [10.342, 3.032, 20.416], [3.781, 10.109, 23.873], [5.03, 6.607, 25.457], [6.502, 6.608, 24.066], [3.782, 6.611, 23.873], [7.746, 4.919, 22.252], [9.738, 6.368, 15.93], [0.924, 8.358, 25.881], [7.513, 6.758, 20.278], [2.926, 1.367, 22.237], [1.042, 4.75, 20.546], [2.474, 4.578, 22.1], [6.141, 4.455, 15.528], [0.924, 1.358, 25.881], [4.876, 7.044, 19.775], [6.174, 4.857, 25.879], [7.835, 8.421, 22.196], [5.848, 10.376, 21.278], [10.087, 2.119, 14.965], [4.88, 3.673, 18.042], [8.282, 6.879, 13.645], [4.096, 1.496, 18.079], [5.078, 1.687, 12.736], [6.144, 4.93, 12.266], [1.598, 8.067, 10.586], [6.405, 8.198, 16.165], [3.909, 3.801, 14.272], [7.66, 8.989, 13.126], [7.347, 6.297, 15.8], [2.714, 8.031, 17.912], [4.312, 9.928, 16.654], [6.09, 10.063, 14.286], [6.344, 1.226, 18.324], [1.211, 7.436, 14.556], [8.307, 10.368, 20.014], [0.408, 9.259, 16.177], [10.248, 5.765, 13.797], [6.217, 5.029, 19.352], [3.383, 10.15, 19.858], [6.468, 3.065, 13.847], [9.331, 0.412, 16.964], [1.156, 5.088, 18.165], [8.867, 4.173, 14.405], [2.218, 6.448, 20.376], [3.923, 0.114, 14.475], [10.19, 1.214, 18.926], [1.141, 3.858, 14.122], [4.899, 2.21, 20.378], [1.563, 8.674, 19.726], [7.03, 10.485, 16.413], [8.046, 5.53, 17.842], [2.135, 2.998, 19.239], [7.865, 1.725, 15.092], [6.083, 9.058, 18.65]]}, "structure_after_r2SCAN": {"cell_angstrom": [10.5, 10.5, 31.0], "elements": "O Si O Si O O O O O O Si O Si O O O O Si O Si O O O Si O O Si O O O O Si Si Si O O Si O Si O O O O O O O Si Si Si O Si O Si Si O Si O O O O Si O Si Si O O O O O O Si O O Hf O O Hf Hf Hf Hf O Hf O O Hf O Hf Hf Hf Hf O Hf O O O Hf O O Hf Hf O O O O O O O O O O O Hf Hf O O O O O Hf O Hf Hf O Hf Hf O O O Hf O O O O O O O Hf O O O O O O O Th O O Th O O O O O Th Th O O O O O O Th Th Th O Th O O O O Th Th O O Th Th O O O O", "tags": "011100111010010010100100011001100000111000110001110100000111101111111011211212222112122221111221122112222122121211212221211211122221121111121211111111111111111111111111111111111111", "positions_angstrom": [[3.092, 1.121, 7.485], [3.038, 7.083, 13.986], [5.279, 5.835, 9.78], [5.581, 8.842, 10.519], [2.183, 6.984, 5.694], [3.866, 6.94, 7.735], [1.891, 2.026, 9.68], [3.734, 6.379, 15.275], [2.613, 0.188, 11.481], [9.058, 6.115, 8.403], [2.548, 9.41, 10.405], [5.565, 9.463, 7.327], [1.804, 0.98, 8.451], [0.022, 6.083, 10.462], [3.583, 2.873, 5.671], [0.832, 9.074, 6.333], [9.272, 1.55, 10.01], [8.568, 6.41, 6.893], [1.931, 9.993, 9.055], [7.041, 9.083, 7.888], [3.903, 4.361, 7.968], [1.685, 0.492, 14.851], [1.005, 6.893, 8.006], [4.42, 4.039, 6.454], [9.868, 6.897, 6.004], [5.978, 10.207, 11.263], [5.895, 1.382, 11.119], [9.535, 0.22, 5.324], [8.294, 2.97, 7.954], [7.634, 1.379, 12.057], [4.043, 8.827, 10.105], [8.001, 0.454, 5.857], [0.483, 0.132, 6.059], [3.167, 1.306, 5.88], [6.786, 10.088, 5.119], [8.024, 4.979, 6.27], [2.856, 4.13, 13.179], [7.814, 6.387, 10.639], [1.848, 3.659, 17.569], [7.524, 7.674, 7.135], [7.779, 2.079, 5.679], [0.487, 0.898, 7.506], [6.778, 8.749, 9.423], [9.096, 9.375, 14.751], [7.997, 10.326, 7.386], [5.934, 3.531, 6.661], [3.774, 6.914, 6.09], [8.234, 2.69, 9.536], [2.96, 1.777, 10.904], [3.777, 8.466, 13.6], [7.532, 3.424, 6.602], [5.894, 7.627, 11.582], [3.947, 5.738, 8.841], [5.308, 9.598, 5.73], [4.627, 8.132, 5.379], [0.841, 7.464, 6.482], [4.285, 0.281, 5.312], [6.723, 2.289, 9.979], [4.43, 1.573, 10.28], [10.204, 1.735, 12.575], [9.191, 1.025, 11.557], [4.343, 5.45, 5.626], [1.303, 6.776, 9.629], [6.266, 6.053, 11.098], [8.79, 4.071, 10.215], [2.802, 5.794, 12.862], [2.79, 3.032, 11.935], [2.601, 5.813, 9.744], [9.311, 9.916, 11.599], [1.712, 0.873, 5.248], [9.024, 5.632, 9.911], [0.474, 2.964, 17.032], [4.061, 3.224, 23.574], [10.202, 6.221, 17.681], [1.517, 10.534, 17.812], [9.262, 8.47, 25.528], [4.92, 8.106, 17.349], [10.559, 3.219, 25.156], [2.647, 8.472, 24.055], [5.311, 3.22, 25.158], [6.782, 10.22, 23.766], [6.659, 8.511, 20.226], [5.171, 4.947, 21.083], [9.311, 6.719, 23.57], [9.556, 10.032, 21.467], [9.261, 1.472, 25.528], [10.558, 6.719, 25.156], [10.56, 10.219, 25.157], [7.896, 1.47, 24.052], [4.553, 4.646, 16.014], [2.862, 8.584, 21.815], [4.08, 3.23, 21.498], [10.568, 5.046, 21.859], [9.311, 10.218, 23.571], [4.013, 8.472, 25.531], [9.179, 3.469, 21.485], [5.611, 6.168, 17.094], [4.012, 4.976, 25.532], [2.646, 4.973, 24.056], [4.1, 6.715, 21.309], [10.526, 8.151, 17.827], [1.203, 4.97, 25.578], [4.012, 1.473, 25.531], [9.262, 4.971, 25.529], [1.534, 6.722, 23.767], [10.282, 6.08, 19.682], [9.312, 3.22, 23.57], [6.455, 8.469, 25.576], [10.528, 8.304, 21.165], [6.784, 3.219, 23.767], [5.261, 1.793, 15.571], [5.31, 10.219, 25.157], [4.194, 10.147, 21.482], [8.368, 1.527, 21.859], [6.454, 1.469, 25.579], [5.315, 8.285, 21.715], [1.533, 3.22, 23.769], [1.533, 10.222, 23.768], [7.897, 4.97, 24.053], [2.967, 3.349, 16.471], [2.646, 1.471, 24.056], [9.284, 6.71, 21.391], [7.92, 3.261, 19.837], [7.896, 8.47, 24.053], [7.07, 1.414, 20.009], [0.646, 0.23, 20.512], [10.611, 3.16, 20.123], [4.061, 10.221, 23.572], [5.31, 6.719, 25.156], [6.782, 6.719, 23.766], [4.062, 6.723, 23.572], [8.006, 5.021, 21.946], [10.007, 6.412, 15.665], [1.204, 8.47, 25.58], [7.789, 6.858, 19.978], [3.185, 1.462, 21.951], [1.312, 4.876, 20.286], [2.723, 4.697, 21.84], [6.407, 4.523, 15.285], [1.204, 1.469, 25.58], [5.146, 7.14, 19.502], [6.454, 4.969, 25.578], [8.101, 8.531, 21.899], [6.132, 10.457, 20.98], [10.375, 2.204, 14.732], [5.143, 3.75, 17.802], [8.495, 6.934, 13.414], [4.348, 1.557, 17.825], [5.226, 1.776, 12.579], [6.238, 4.919, 12.193], [1.608, 8.079, 10.586], [6.606, 8.256, 15.845], [4.136, 3.857, 14.09], [7.818, 9.056, 12.951], [7.61, 6.362, 15.553], [2.955, 8.078, 17.629], [4.528, 10.006, 16.427], [6.34, 10.209, 14.119], [6.592, 1.277, 18.07], [1.468, 7.498, 14.278], [8.588, 10.477, 19.716], [0.663, 9.293, 15.917], [10.473, 5.844, 13.492], [6.486, 5.095, 19.091], [3.664, 10.208, 19.577], [6.748, 3.048, 13.691], [9.631, 0.488, 16.706], [1.445, 5.184, 17.915], [9.123, 4.212, 14.089], [2.502, 6.556, 20.109], [4.149, 0.203, 14.265], [10.465, 1.315, 18.668], [1.39, 3.961, 13.918], [5.193, 2.3, 20.137], [1.827, 8.741, 19.454], [7.324, 10.523, 16.22], [8.321, 5.562, 17.592], [2.428, 3.087, 19.006], [8.162, 1.784, 14.922], [6.369, 9.123, 18.336]]}, "run_times": ["melt and quench of 2 cells with the learned potential PET-MAD, 64 runs (180 atoms): 2,198 to 5,347 s each on 4 vCPUs (AMD EPYC, Intel Xeon).", "r²SCAN relaxation, 127 runs (180 atoms): 214 to 1,680 s each on 16 vCPUs (AMD EPYC, Intel Xeon).", "HSE06 single point, 4 runs (180 atoms): 546 to 1,137 s each on 16 vCPUs (AMD EPYC, Intel Xeon)."]}